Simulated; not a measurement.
{"formula": "Ca2Pd6ZnB", "space_group": "R-3m", "property": "Bader charges", "method": {"name": "r²SCAN, with Bader's analysis of the density", "program": "our DFT code", "known_error": "In our tests on over 100 crystals, our DFT code's and VASP's mean charges of an element differed by 0.01 e in the median, and by about 0.3 e at most, in perchlorates, where our DFT code's match a calculation with all the electrons."}, "notes": ["A Bader charge is not an oxidation state: in a salt it's usually smaller, and in an alloy it also counts how the atoms share the space.", "Our own script averages the atoms' charges, and gives any maximum of the density on a bond between two like atoms of a non-metal or metalloid to those atoms.", "Electrons between the atoms, as in an electride, count as an atom's unless the density has a maximum there."], "structure": {"cell": {"a": 5.711, "c": 18.743}, "sites": [["Ca", "6c", 0, 0, 0.2803], ["Pd", "18h", 0.1611, 0.8389, 0.1046], ["Zn", "3a", 0, 0, 0], ["B", "3b", 0, 0, 0.5]], "relaxed_in": "r²SCAN", "starting_structure": "a calculated one from the Alexandria database"}, "values": {"mean_charges_e": {"Ca": 1.43, "Pd": -0.55, "Zn": 0.15, "B": 0.27}, "mean_basin_volumes_Å3": {"Ca": 14.0, "Pd": 21.3, "Zn": 14.7, "B": 5.9}}, "ground_state": {"method": "r²SCAN", "program": "our DFT code", "energy_above_hull_meV_per_atom": 91, "magnetic_order": "none"}, "run_times": {"this_property": ["Our DFT code, r²SCAN single point with Bader charges (10 atoms, 675 k-points): 54 s on 4 vCPUs (Intel Xeon)."]}}